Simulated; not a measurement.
{"formula": "SrV3O7", "space_group": "Pnma", "property": "magnetic ground state among collinear orders", "method": {"name": "r²SCAN+U (U = 1 eV on V)", "program": "dft", "known_error": "On oxides and halides with a U in our tests, it told rightly whether a magnet has a net moment or is an antiferromagnet in 158 of 184, missed measured ordered moments by 0.3 μB on average, and gave an order to 10 of 11 that really have none."}, "notes": ["The moments are spins alone, and a site's is that within a sphere whose radius is about 0.4 of its atom's shortest bond.", "A label such as V1 counts that element's sites, in the structure's order.", "A U can give moments to a compound with one d electron that really has none, as it does the metal SrVO₃, and VO₂, whose ions really pair."], "caution": "Some of these results are doubtful; see the notes after them.", "structure": {"cell": {"a": 10.918, "b": 10.471, "c": 5.28}, "sites": [["Sr", "4c", 0.0726, 0.25, 0.2207], ["V", "4c", 0.293, 0.25, 0.7261], ["V", "8d", 0.1897, 0.5177, 0.7312], ["O", "4c", 0.4417, 0.25, 0.7178], ["O", "8d", 0.0455, 0.5516, 0.7415], ["O", "8d", 0.2273, 0.1201, 0.4923], ["O", "8d", 0.2315, 0.1203, 0.9653]], "relaxed_in": "r²SCAN+U (U = 1 eV on V)", "starting_structure": "a calculated one from the Materials Project"}, "values": {"magnetic_order": "antiferromagnetic", "kind_of_order_is_decided_in_this_method": true, "net_moment_μB_per_formula_unit": 0.0, "site_moments_μB": {"V1": [0.71, -0.71], "V2": [0.69, -0.69], "O1": [0.09, -0.09], "O2": [0.09, -0.09]}, "list_of_orders": [{"order": "the ground state's order (spins opposed in all of the V2–V2 pairs at 2.99 Å, all of the V1–V2 pairs at 3.61 Å and none of the V2–V2 pairs at 4.83 Å)", "energy_meV_per_magnetic_atom": -1.0}, {"order": "spins opposed in all of the V2–V2 pairs at 2.99 Å, all of the V1–V2 pairs at 3.61 Å and half of the V2–V2 pairs at 4.83 Å", "energy_meV_per_magnetic_atom": -1.0}, {"order": "spins opposed in half of the V2–V2 pairs at 2.99 Å, half of the V1–V2 pairs at 3.61 Å and 1/4 of the V2–V2 pairs at 4.83 Å", "energy_meV_per_magnetic_atom": -0.5}, {"order": "parallel spins", "energy_meV_per_magnetic_atom": 0}]}, "measured": ["The measured magnetic order is antiferromagnetic, in a stripe pattern, by neutron diffraction, at low temperature (quoted by Fudamoto et al., “μSR studies of two-dimensional antiferromagnets CaV₃O₇ and SrV₃O₇”).", "A real order can be non-collinear, or repeat over a longer distance than any of the few arrangements that are calculated."], "ground_state": {"method": "r²SCAN+U", "program": "dft", "energy_above_hull_meV_per_atom": 10}, "notes_on_the_results": {"notes": ["By their coarse meshes of k-points, the list's energies can be several meV off.", "Spins are opposed in all of the V2–V2 pairs at 2.97 Å and in none of the V1–V2 pairs at 3.02 Å.", "This is the lowest state found from 51 collinear starts. The list's distances and energies, per V, are from rougher runs with fewer k-points, on the structure relaxed from parallel spins. With the two compared states relaxed and with the full k-points, this state lies 2.2 meV per V below parallel spins. The list leaves out further states, from −0.2 up.", "The electrons with a U may settle in several states, and this is the lowest that a search found in this cell."]}}